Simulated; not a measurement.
{"film": "amorphous SiO₂ of low density", "gas": "NH₃", "bond": "Si–O", "reaction": "Si–O + NH₃ → Si–NH₂ + H–O", "method": "Plane-wave PAW DFT in VASP 6.6.1, at Γ, in fixed periodic cells with one molecule and no spin. The learned potential PET-MAD, with D3(BJ), proposed paths from each bond's roomiest sides, chose the bonds that DFT repeats, and chose the optimiser's steps. r²SCAN+rVV10 converged every minimum and saddle on its own forces at 400 eV, and relaxed down both sides of each saddle. Vibrations, and the energies that an outcome or a doubt quotes, are also at those settings. The other energies are single points at those structures, at 600 eV and with harder PAW datasets for most non-metals, in r²SCAN+rVV10, r²SCAN, rev-vdW-DF2 and PBE0-D3(BJ), of which the last three may prefer other structures. The top and the products were also tried as a triplet and with opposed spins, in r²SCAN+rVV10.", "cells": "The film is modelled by 5 periodic cells, with no surface, which were chosen from 12 for a low energy and a wide gap. Each was built from chosen groups, with no dangling bond, by Wooten, Winer and Weaire's bond switching on our own rough springs, at a chosen 1.8 g/cm³, so its chemistry is assumed, and a deposited film has more defects. The learned potential PET-MAD-S 1.6 then relaxed each, with or without a brief anneal, and kept whichever of 60 or more local disturbances lowered it, and r²SCAN+rVV10 relaxed it to zero stress. This record uses 3 of them, with their atoms relaxed again in VASP.", "atoms_in_a_cell": {"Si": 36, "O": 72}, "check_against_measurements": "These reactions missed our check against the literature, which is thin, and covers only H₂O and H₂ at Si–O, Ge–O, Si–Si and Si–N. With zero-point energies, r²SCAN+rVV10's lowest energies of reaction were 0.5 to 1.6 eV under four measured enthalpies, in silica, a sodium silicate and amorphous silicon, with one sign right. That mean error of 1.1 eV, or 530% of their size, misses both our first mark of 35% and the looser 0.3 eV that replaced it. Looking afterwards, we found each measured value between our lowest and typical ones, so these quickly made cells' most strained bonds are probably weaker than those that such measurements see. Only two of three measured orders were right, as H₂ came out harder to free from silicon than from its nitride. Two barriers met their mark of 25% on average, which says little: H₂'s release from silicon was 36% too high, and SiO₂'s typical barrier for H₂O matched a value that a model only extrapolates from the growth of cracks.", "known_errors": "In 14 such reactions of small molecules, all four functionals put the top too low against CCSD(T), by 0.16 to 0.23 eV on average (12 to 18%). So their agreement doesn't bound the error, and a rate may be 10³ to 10⁴ times too high at 25 °C, though tunnelling would raise the true one. Their energies of reaction were 0.03 to 0.05 eV off (4 to 8%). At 26 bonds in films, none of them a sulphide or selenide, our second DFT code agreed in r²SCAN+rVV10 to about 0.01 eV (1 to 2%). So did a 2×2×2 mesh, but for In₂O₃ and silicon's Si–Si, where it was 0.05 to 0.08 eV higher (3 to 13%). The search can miss the molecule's lowest pose near a bond, which leaves a barrier too low. The rest is by the learned potential. In a cell twice as wide, tops moved by 0.05 eV on average (3%) and products by 0.08 eV (13%), mostly down. The choice of random bonds leaves a typical value unsure by about 0.2 eV (11% of a top, and 27% of an energy of reaction), and a lowest value depends on these cells' few most strained bonds. In eight cases of silicon's compounds with no metal, a search with twice the effort moved no lowest or median top or energy of reaction by over 0.07 eV (7% of their mean size).", "definitions": "The molecule H–Y splits across one of the film's bonds M–X, to give M–Y and X–H. Here M is Si, X is O, and Y is the molecule's N. Energies over the free gas include the strain of making room in a cell of fixed volume, which a surface would spare, and which can outweigh the bonds' own energies in a dense film or for a large molecule. The molecule reacts alone, inside the film. A second molecule, a surface, a charge or a radical can lower the barrier greatly. Other reactions, as where H goes to an atom that isn't bonded to M, weren't searched, and may be easier or end lower. These products too may lie lower once they have moved further apart. The top is the path's highest saddle, and the barrier counts from the lowest minimum found before it, which is usually the intact molecule near the bond or bound to M. Its way through the film to that minimum isn't included, and may be the slower step. The potential also proposed other forms of the molecule and of the products near the path's two ends, and the ways between those and the path weren't followed. The energy of reaction is that of the products' lowest form found. Where the film relaxed lower once the gas was taken away, energies count from that. Rates are for one bond, by harmonic transition-state theory, with no tunnelling or back reaction. Only the molecule, M, X and X's own H vibrate, none more softly than 60 cm⁻¹. A prefactor goes with the barrier as given, and so holds the zero-point term. The rate at 1 bar is the rate once there times the chance that a molecule is there, in equilibrium with an ideal gas, and free energies have each gas at 1 bar. The film needn't last at these temperatures.", "search": "The cells have 432 such bonds. The potential searched 24 at random, and 24 more whose tops or products were their cell's lowest in a quicker look at the rest. At the random ones it found a saddle at 23 and products that didn't last at 1. Those counts aren't DFT's. At each bond with a barrier the potential then tried eight more poses of the intact molecule, and any in which the film had moved far or settled was passed over. DFT relaxed the lowest if it looked likely to add at least 0.08 eV and a tenth to the barrier, beyond any lasting change of the film at the path's start. ", "summary_eV": {"the lowest top over the free gas": {"r²SCAN+rVV10": 0.56, "r²SCAN": 0.76, "rev-vdW-DF2": 0.58, "PBE0-D3(BJ)": 0.57}, "the barrier at the bond with the lowest top": {"r²SCAN+rVV10": 1.42, "r²SCAN": 1.41, "rev-vdW-DF2": 1.39, "PBE0-D3(BJ)": 1.42}, "the lowest energy of reaction": {"r²SCAN+rVV10": -0.17, "r²SCAN": 0.01, "rev-vdW-DF2": -0.04, "PBE0-D3(BJ)": -0.17}, "a typical top over the free gas": {"r²SCAN+rVV10": 1.74, "r²SCAN": 1.95, "rev-vdW-DF2": 1.7, "PBE0-D3(BJ)": 1.74, "note": "It's over 3 bonds."}, "a typical barrier": {"r²SCAN+rVV10": 2.18, "r²SCAN": 2.18, "rev-vdW-DF2": 2.09, "PBE0-D3(BJ)": 2.16, "note": "It's over 3 bonds. A doubt at one of them: Before the top, the reacting atoms have an imaginary vibration, of 126 cm⁻¹, so a lower structure may lie near."}, "a typical energy of reaction": {"r²SCAN+rVV10": 0.87, "r²SCAN": 1.07, "rev-vdW-DF2": 0.89, "PBE0-D3(BJ)": 0.86, "note": "It's over 3 bonds."}}, "methods_agree_on": {"the sign of the lowest energy of reaction": false, "the sign of a typical energy of reaction": true, "the order of the bonds' tops": true, "the order of their energies of reaction": false}, "bonds": [{"cell": 1, "atoms_M_and_X": [14, 74], "chosen_for": "being typical", "outcome": "The path has one saddle. The barrier counts from another minimum of the molecule's, which lies 0.29 eV under the path's start. The molecule rests on another atom than M, and the barrier includes its move from there, where it may split more easily.", "over_the_free_gas_and_the_bare_film_eV": {"before the top": {"r²SCAN+rVV10": -0.35, "r²SCAN": -0.1, "rev-vdW-DF2": -0.25, "PBE0-D3(BJ)": -0.31}, "top": {"r²SCAN+rVV10": 1.63, "r²SCAN": 1.82, "rev-vdW-DF2": 1.59, "PBE0-D3(BJ)": 1.64}, "products": {"r²SCAN+rVV10": 0.86, "r²SCAN": 1.03, "rev-vdW-DF2": 0.86, "PBE0-D3(BJ)": 0.85}}, "barrier_eV": {"r²SCAN+rVV10": 1.98, "r²SCAN": 1.92, "rev-vdW-DF2": 1.84, "PBE0-D3(BJ)": 1.96}, "r²SCAN+rVV10": {"zero-point_energies_to_add_eV": {"before the top": 0.17, "top": 0.08, "products": 0.09}, "top's_imaginary_wavenumber_with_the_rest_of_the_film_held_per_cm": 236, "bare_film": {"M's_neighbours_Å": "O 1.61, O 1.62, O 1.63, O 1.63", "X's_neighbours_Å": "Si 1.63, Si 1.63", "angles_at_X_from_M_degrees": [136], "distances_Å": {"M–X": 1.63}, "Bader_charges": {"M": 3.26, "X": -1.63}, "gap_at_Γ_eV": {"r²SCAN+rVV10": 6.38, "PBE0-D3(BJ)": 8.32}}, "before the top": {"distances_Å": {"M–X": 1.63, "M–Y": 3.28, "Y–H": 1.02, "X–H": 2.69}, "Bader_charges": {"M": 3.26, "X": -1.64, "Y": -1.29, "H": 0.44}, "Y's_neighbours_Å": "H 1.02, H 1.02, H 1.02, Si 1.99", "other_bonds_changed": {"made": {"Si–N(Y)": 1}}, "gap_at_Γ_eV": {"r²SCAN+rVV10": 5.86, "PBE0-D3(BJ)": 7.81}}, "top": {"distances_Å": {"M–X": 2.58, "M–Y": 1.83, "Y–H": 1.08, "X–H": 1.54}, "Bader_charges": {"M": 3.21, "X": -1.54, "Y": -1.5, "H": 0.56}, "gap_at_Γ_eV": {"r²SCAN+rVV10": 5.13, "PBE0-D3(BJ)": 7.01}}, "products": {"distances_Å": {"M–X": 3.54, "M–Y": 1.72, "Y–H": 1.64, "X–H": 1.0}, "Bader_charges": {"M": 3.23, "X": -1.5, "Y": -1.62, "H": 0.65}, "Y's_neighbours_Å": "H 1.02, H 1.02, Si 1.72", "gap_at_Γ_eV": {"r²SCAN+rVV10": 5.58, "PBE0-D3(BJ)": 7.42}}, "atoms_about_M_at_the_top_Å": "Si(M) 0.00 0.00 0.00; O 0.70 -0.58 -1.33; O 0.24 -1.10 1.16; O -1.63 0.17 0.02; N(Y) 0.35 1.77 -0.32; H(H) 0.77 2.05 0.63; H 1.13 1.90 -0.98; H -0.43 2.33 -0.67; O(X) 1.64 1.22 1.58; Si -2.43 1.22 0.96; Si 0.67 -1.27 2.72; O -1.58 1.55 2.33; O 0.03 -0.06 3.59; Si 3.20 1.41 1.45; O 3.92 -0.06 1.23; O 3.59 2.42 0.18; O 2.15 3.58 -1.76; O -0.77 4.56 0.51; O 3.84 2.06 2.81", "rates": {"25 °C": {"log10_prefactor_per_s": 14.0, "log10_rate_once_there_per_s": -19.5, "log10_rate_at_1_bar_per_s": -24.1, "its_range_over_the_methods": [-27.3, -23.4], "free_energy_of_reaction_eV": 1.41}, "400 °C": {"log10_prefactor_per_s": 13.3, "log10_rate_once_there_per_s": -1.5, "log10_rate_at_1_bar_per_s": -8.2, "its_range_over_the_methods": [-9.6, -7.9], "free_energy_of_reaction_eV": 2.02}, "900 °C": {"log10_prefactor_per_s": 13.1, "log10_rate_once_there_per_s": 4.6, "log10_rate_at_1_bar_per_s": -2.6, "its_range_over_the_methods": [-3.4, -2.4], "free_energy_of_reaction_eV": 2.8}}}}, {"cell": 2, "atoms_M_and_X": [33, 89], "chosen_for": "being typical", "outcome": "The path has one saddle. The barrier counts from another minimum of the molecule's, which lies 0.17 eV under the path's start. With the rest of the film held, the reacting atoms have no unstable vibration at the top, so their softest stands in for it, and any rate is rougher. The products' lowest form is 0.49 eV under the path's own end.", "over_the_free_gas_and_the_bare_film_eV": {"before the top": {"r²SCAN+rVV10": -0.44, "r²SCAN": -0.26, "rev-vdW-DF2": -0.39, "PBE0-D3(BJ)": -0.42}, "top": {"r²SCAN+rVV10": 1.66, "r²SCAN": 1.9, "rev-vdW-DF2": 1.58, "PBE0-D3(BJ)": 1.69}, "products": {"r²SCAN+rVV10": 0.96, "r²SCAN": 1.18, "rev-vdW-DF2": 0.87, "PBE0-D3(BJ)": 1.01}}, "barrier_eV": {"r²SCAN+rVV10": 2.1, "r²SCAN": 2.15, "rev-vdW-DF2": 1.97, "PBE0-D3(BJ)": 2.1}, "r²SCAN+rVV10": {"zero-point_energies_to_add_eV": {"before the top": 0.04, "top": 0.04, "products": 0.08}, "bare_film": {"M's_neighbours_Å": "O 1.61, O 1.61, O 1.63, O 1.63", "X's_neighbours_Å": "Si 1.61, Si 1.63", "angles_at_X_from_M_degrees": [146], "distances_Å": {"M–X": 1.61}, "Bader_charges": {"M": 3.26, "X": -1.64}, "gap_at_Γ_eV": {"r²SCAN+rVV10": 6.31, "PBE0-D3(BJ)": 8.24}}, "before the top": {"distances_Å": {"M–X": 1.61, "M–Y": 3.88, "Y–H": 1.02, "X–H": 5.46}, "Bader_charges": {"M": 3.26, "X": -1.64, "Y": -1.19, "H": 0.4}, "Y's_neighbours_Å": "H 1.02, H 1.02, H 1.02", "gap_at_Γ_eV": {"r²SCAN+rVV10": 4.79, "PBE0-D3(BJ)": 6.63}}, "top": {"distances_Å": {"M–X": 2.18, "M–Y": 1.8, "Y–H": 1.58, "X–H": 1.02}, "Bader_charges": {"M": 3.23, "X": -1.53, "Y": -1.53, "H": 0.66}, "gap_at_Γ_eV": {"r²SCAN+rVV10": 5.26, "PBE0-D3(BJ)": 7.07}}, "products": {"distances_Å": {"M–X": 2.76, "M–Y": 1.69, "Y–H": 3.35, "X–H": 0.97}, "Bader_charges": {"M": 3.22, "X": -1.48, "Y": -1.64, "H": 0.68}, "Y's_neighbours_Å": "H 1.01, H 1.01, Si 1.69", "gap_at_Γ_eV": {"r²SCAN+rVV10": 4.97, "PBE0-D3(BJ)": 6.77}}, "atoms_about_M_at_the_top_Å": "Si(M) 0.00 0.00 0.00; O -0.01 0.02 1.64; O 1.57 -0.42 -0.26; O -0.21 1.62 -0.26; N(Y) -0.75 -0.46 -1.56; O(X) -1.38 -1.65 0.33; H(H) -1.60 -1.43 -0.64; H -0.88 0.34 -2.18; H -0.24 -1.18 -2.08; Si 0.90 2.69 -0.70; Si 2.87 0.52 -0.45; Si -2.35 -2.62 1.23; O -1.57 -2.90 2.59; O -4.21 -0.39 -0.63; O -1.42 -3.61 -1.99; O -3.82 -1.97 1.44; O -2.66 -3.92 0.35", "rates": {"25 °C": {"log10_prefactor_per_s": 10.7, "log10_rate_once_there_per_s": -24.7, "log10_rate_at_1_bar_per_s": -24.8, "its_range_over_the_methods": [-27.8, -22.7], "free_energy_of_reaction_eV": 1.49}, "400 °C": {"log10_prefactor_per_s": 10.2, "log10_rate_once_there_per_s": -5.5, "log10_rate_at_1_bar_per_s": -8.0, "its_range_over_the_methods": [-9.7, -7.3], "free_energy_of_reaction_eV": 2.08}, "900 °C": {"log10_prefactor_per_s": 10.0, "log10_rate_once_there_per_s": 1.0, "log10_rate_at_1_bar_per_s": -2.4, "its_range_over_the_methods": [-3.4, -2.0], "free_energy_of_reaction_eV": 2.81}}}, "doubts": ["Some of these results are doubtful; see the notes after them."], "notes_on_the_results": {"doubts": ["Before the top, the reacting atoms have an imaginary vibration, of 126 cm⁻¹, so a lower structure may lie near."]}}, {"cell": 2, "atoms_M_and_X": [34, 60], "chosen_for": "a low top", "outcome": "The path has one saddle.", "over_the_free_gas_and_the_bare_film_eV": {"before the top": {"r²SCAN+rVV10": -0.86, "r²SCAN": -0.65, "rev-vdW-DF2": -0.82, "PBE0-D3(BJ)": -0.85}, "top": {"r²SCAN+rVV10": 0.63, "r²SCAN": 0.83, "rev-vdW-DF2": 0.58, "PBE0-D3(BJ)": 0.66}, "products": {"r²SCAN+rVV10": 0.2, "r²SCAN": 0.39, "rev-vdW-DF2": 0.19, "PBE0-D3(BJ)": 0.21}}, "barrier_eV": {"r²SCAN+rVV10": 1.48, "r²SCAN": 1.48, "rev-vdW-DF2": 1.4, "PBE0-D3(BJ)": 1.51}, "r²SCAN+rVV10": {"zero-point_energies_to_add_eV": {"before the top": 0.15, "top": 0.03, "products": 0.09}, "top's_imaginary_wavenumber_with_the_rest_of_the_film_held_per_cm": 305, "bare_film": {"M's_neighbours_Å": "O 1.62, O 1.63, O 1.63, O 1.64", "X's_neighbours_Å": "Si 1.63, Si 1.64", "angles_at_X_from_M_degrees": [125], "distances_Å": {"M–X": 1.63}, "Bader_charges": {"M": 3.26, "X": -1.63}, "gap_at_Γ_eV": {"r²SCAN+rVV10": 6.31, "PBE0-D3(BJ)": 8.24}}, "before the top": {"distances_Å": {"M–X": 1.68, "M–Y": 2.0, "Y–H": 1.02, "X–H": 2.59}, "Bader_charges": {"M": 3.26, "X": -1.63, "Y": -1.32, "H": 0.46}, "Y's_neighbours_Å": "H 1.02, H 1.02, H 1.02, Si 2.00", "gap_at_Γ_eV": {"r²SCAN+rVV10": 5.61, "PBE0-D3(BJ)": 7.56}}, "top": {"distances_Å": {"M–X": 2.48, "M–Y": 1.82, "Y–H": 1.14, "X–H": 1.34}, "Bader_charges": {"M": 3.21, "X": -1.54, "Y": -1.52, "H": 0.59}, "gap_at_Γ_eV": {"r²SCAN+rVV10": 5.39, "PBE0-D3(BJ)": 7.26}}, "products": {"distances_Å": {"M–X": 3.04, "M–Y": 1.72, "Y–H": 1.59, "X–H": 1.0}, "Bader_charges": {"M": 3.22, "X": -1.53, "Y": -1.62, "H": 0.66}, "Y's_neighbours_Å": "H 1.02, H 1.02, Si 1.72", "gap_at_Γ_eV": {"r²SCAN+rVV10": 5.59, "PBE0-D3(BJ)": 7.41}}, "atoms_about_M_at_the_top_Å": "Si(M) 0.00 0.00 0.00; O 0.68 -1.25 0.76; O -0.14 -0.57 -1.52; O -1.36 0.32 0.85; N(Y) 0.53 1.69 -0.41; H(H) 1.25 1.74 0.48; H -0.22 2.37 -0.32; H 1.00 1.83 -1.30; O(X) 1.75 0.98 1.46; Si -2.74 -0.50 0.71; O -2.48 -1.51 -0.53; Si 2.11 -1.99 0.63; Si 1.59 0.91 3.03; O 0.87 -0.47 3.55; O 0.69 2.15 3.58; O 1.39 4.33 -1.40; O 4.55 0.42 1.46; O 3.08 0.93 3.70", "rates": {"25 °C": {"log10_prefactor_per_s": 14.7, "log10_rate_once_there_per_s": -10.4, "log10_rate_at_1_bar_per_s": -10.4, "its_range_over_the_methods": [-10.8, -9.0], "free_energy_of_reaction_eV": 0.74}, "400 °C": {"log10_prefactor_per_s": 13.7, "log10_rate_once_there_per_s": 2.6, "log10_rate_at_1_bar_per_s": 0.0, "its_range_over_the_methods": [-1.5, 0.3], "free_energy_of_reaction_eV": 1.35}, "900 °C": {"log10_prefactor_per_s": 13.4, "log10_rate_once_there_per_s": 7.0, "log10_rate_at_1_bar_per_s": 2.2, "its_range_over_the_methods": [1.4, 2.4], "free_energy_of_reaction_eV": 2.13}}}}, {"cell": 2, "atoms_M_and_X": [34, 86], "chosen_for": "a low top and low products", "outcome": "The path has one saddle.", "over_the_free_gas_and_the_bare_film_eV": {"before the top": {"r²SCAN+rVV10": -0.86, "r²SCAN": -0.65, "rev-vdW-DF2": -0.82, "PBE0-D3(BJ)": -0.85}, "top": {"r²SCAN+rVV10": 0.56, "r²SCAN": 0.76, "rev-vdW-DF2": 0.58, "PBE0-D3(BJ)": 0.57}, "products": {"r²SCAN+rVV10": -0.17, "r²SCAN": 0.01, "rev-vdW-DF2": -0.04, "PBE0-D3(BJ)": -0.17}}, "barrier_eV": {"r²SCAN+rVV10": 1.42, "r²SCAN": 1.41, "rev-vdW-DF2": 1.39, "PBE0-D3(BJ)": 1.42}, "r²SCAN+rVV10": {"zero-point_energies_to_add_eV": {"before the top": 0.15, "top": 0.07, "products": 0.09}, "top's_imaginary_wavenumber_with_the_rest_of_the_film_held_per_cm": 122, "bare_film": {"M's_neighbours_Å": "O 1.62, O 1.63, O 1.63, O 1.64", "X's_neighbours_Å": "Si 1.63, Si 1.64", "angles_at_X_from_M_degrees": [160], "distances_Å": {"M–X": 1.63}, "Bader_charges": {"M": 3.26, "X": -1.64}, "gap_at_Γ_eV": {"r²SCAN+rVV10": 6.31, "PBE0-D3(BJ)": 8.24}}, "before the top": {"distances_Å": {"M–X": 1.69, "M–Y": 2.0, "Y–H": 1.02, "X–H": 2.59}, "Bader_charges": {"M": 3.26, "X": -1.64, "Y": -1.33, "H": 0.45}, "Y's_neighbours_Å": "H 1.02, H 1.02, H 1.03, Si 2.00", "gap_at_Γ_eV": {"r²SCAN+rVV10": 5.62, "PBE0-D3(BJ)": 7.57}}, "top": {"distances_Å": {"M–X": 2.46, "M–Y": 1.81, "Y–H": 1.08, "X–H": 1.49}, "Bader_charges": {"M": 3.22, "X": -1.54, "Y": -1.53, "H": 0.56}, "gap_at_Γ_eV": {"r²SCAN+rVV10": 5.15, "PBE0-D3(BJ)": 7.01}}, "products": {"distances_Å": {"M–X": 3.26, "M–Y": 1.7, "Y–H": 1.75, "X–H": 0.99}, "Bader_charges": {"M": 3.23, "X": -1.48, "Y": -1.66, "H": 0.64}, "Y's_neighbours_Å": "H 1.01, H 1.02, Si 1.70", "gap_at_Γ_eV": {"r²SCAN+rVV10": 5.62, "PBE0-D3(BJ)": 7.43}}, "atoms_about_M_at_the_top_Å": "Si(M) 0.00 0.00 0.00; O 0.53 -1.49 0.26; O -1.58 0.06 0.35; O 0.86 0.88 1.07; N(Y) 0.51 1.07 -1.38; H(H) 0.26 0.36 -2.16; H 1.51 1.29 -1.36; H 0.00 1.95 -1.45; O(X) -0.30 -1.02 -2.22; Si 1.06 0.59 2.65; Si 1.84 -2.36 -0.06; O -2.65 -1.84 -1.13; Si -0.93 -1.07 -3.66; O -1.01 0.47 -4.27; O 1.00 3.93 -2.03; O -2.43 -1.68 -3.77; O 0.75 2.46 -4.14; O -0.02 -1.94 -4.69", "rates": {"25 °C": {"log10_prefactor_per_s": 13.9, "log10_rate_once_there_per_s": -10.1, "log10_rate_at_1_bar_per_s": -10.1, "its_range_over_the_methods": [-10.2, -9.7], "free_energy_of_reaction_eV": 0.38}, "400 °C": {"log10_prefactor_per_s": 13.2, "log10_rate_once_there_per_s": 2.6, "log10_rate_at_1_bar_per_s": 0.1, "its_range_over_the_methods": [-1.4, 0.1], "free_energy_of_reaction_eV": 0.99}, "900 °C": {"log10_prefactor_per_s": 13.1, "log10_rate_once_there_per_s": 7.0, "log10_rate_at_1_bar_per_s": 2.2, "its_range_over_the_methods": [1.4, 2.2], "free_energy_of_reaction_eV": 1.75}}}}, {"cell": 3, "atoms_M_and_X": [33, 96], "chosen_for": "being typical", "outcome": "The path has one saddle. The barrier counts from another minimum of the molecule's, which lies 0.70 eV under the path's start. The molecule rests on another atom than M, and the barrier includes its move from there, where it may split more easily.", "over_the_free_gas_and_the_bare_film_eV": {"before the top": {"r²SCAN+rVV10": -0.54, "r²SCAN": -0.33, "rev-vdW-DF2": -0.53, "PBE0-D3(BJ)": -0.53}, "top": {"r²SCAN+rVV10": 1.92, "r²SCAN": 2.13, "rev-vdW-DF2": 1.93, "PBE0-D3(BJ)": 1.9}, "products": {"r²SCAN+rVV10": 0.78, "r²SCAN": 0.99, "rev-vdW-DF2": 0.95, "PBE0-D3(BJ)": 0.71}}, "barrier_eV": {"r²SCAN+rVV10": 2.46, "r²SCAN": 2.46, "rev-vdW-DF2": 2.46, "PBE0-D3(BJ)": 2.43}, "r²SCAN+rVV10": {"zero-point_energies_to_add_eV": {"before the top": 0.14, "top": 0.02, "products": 0.08}, "top's_imaginary_wavenumber_with_the_rest_of_the_film_held_per_cm": 192, "bare_film": {"M's_neighbours_Å": "O 1.62, O 1.62, O 1.63, O 1.63", "X's_neighbours_Å": "Si 1.62, Si 1.63", "angles_at_X_from_M_degrees": [127], "distances_Å": {"M–X": 1.63}, "Bader_charges": {"M": 3.26, "X": -1.62}, "gap_at_Γ_eV": {"r²SCAN+rVV10": 6.31, "PBE0-D3(BJ)": 8.21}}, "before the top": {"distances_Å": {"M–X": 1.64, "M–Y": 3.64, "Y–H": 1.02, "X–H": 2.35}, "Bader_charges": {"M": 3.26, "X": -1.63, "Y": -1.29, "H": 0.45}, "Y's_neighbours_Å": "H 1.02, H 1.02, H 1.02, Si 2.07", "other_bonds_changed": {"made": {"Si–N(Y)": 1}}, "gap_at_Γ_eV": {"r²SCAN+rVV10": 5.88, "PBE0-D3(BJ)": 7.79}}, "top": {"distances_Å": {"M–X": 2.21, "M–Y": 1.81, "Y–H": 1.47, "X–H": 1.06}, "Bader_charges": {"M": 3.21, "X": -1.52, "Y": -1.55, "H": 0.64}, "gap_at_Γ_eV": {"r²SCAN+rVV10": 5.39, "PBE0-D3(BJ)": 7.19}}, "products": {"distances_Å": {"M–X": 3.73, "M–Y": 1.73, "Y–H": 1.57, "X–H": 1.01}, "Bader_charges": {"M": 3.22, "X": -1.51, "Y": -1.59, "H": 0.66}, "Y's_neighbours_Å": "H 1.02, H 1.02, Si 1.73", "gap_at_Γ_eV": {"r²SCAN+rVV10": 5.69, "PBE0-D3(BJ)": 7.5}}, "atoms_about_M_at_the_top_Å": "Si(M) 0.00 0.00 0.00; O 1.36 -0.91 -0.03; O -0.05 0.40 -1.59; O -1.39 -0.88 0.07; N(Y) 0.32 0.51 1.71; H(H) 0.03 1.85 1.18; O(X) -0.53 2.12 0.32; H -0.49 0.40 2.31; H 1.11 0.05 2.15; Si -1.31 -2.40 0.59; Si -2.04 2.68 0.37; O 1.34 2.53 -1.89; O -2.73 2.12 -0.96; O -2.85 2.25 1.69; O -1.97 4.30 0.25", "rates": {"25 °C": {"log10_prefactor_per_s": 14.6, "log10_rate_once_there_per_s": -27.0, "log10_rate_at_1_bar_per_s": -27.8, "its_range_over_the_methods": [-31.3, -27.5], "free_energy_of_reaction_eV": 1.31}, "400 °C": {"log10_prefactor_per_s": 13.5, "log10_rate_once_there_per_s": -4.9, "log10_rate_at_1_bar_per_s": -9.7, "its_range_over_the_methods": [-11.3, -9.6], "free_energy_of_reaction_eV": 1.92}, "900 °C": {"log10_prefactor_per_s": 13.2, "log10_rate_once_there_per_s": 2.6, "log10_rate_at_1_bar_per_s": -3.3, "its_range_over_the_methods": [-4.2, -3.3], "free_energy_of_reaction_eV": 2.69}}}}], "run_times": ["r²SCAN+rVV10 relaxation of the film alone, in VASP, 3 runs (108 atoms): 182 to 308 s each on 16 vCPUs (AMD EPYC).", "a search for the reaction's paths with the learned potential PET-MAD and D3(BJ), 3 runs (112 atoms): 3,136 to 6,211 s each on 8 vCPUs (AMD EPYC, Intel Xeon).", "r²SCAN+rVV10 search for the saddle and its two sides, in VASP, with the learned potential PET-MAD choosing the steps, 5 runs (112 atoms): 1,391 to 4,798 s each on 16 vCPUs (AMD EPYC).", "r²SCAN+rVV10 relaxation of the products, in VASP, with the learned potential PET-MAD choosing the steps, 5 runs (112 atoms): 200 to 663 s each on 16 vCPUs (AMD EPYC, Intel Xeon).", "r²SCAN+rVV10 relaxation of the film once the gas is taken out, in VASP, with the learned potential PET-MAD choosing the steps, 5 runs (108 atoms): 334 to 467 s each on 16 vCPUs (AMD EPYC, Intel Xeon).", "a search for the molecule's other poses with the learned potential PET-MAD and D3(BJ), 5 runs (112 atoms): 89 to 165 s each on 4 vCPUs (AMD EPYC, Intel Xeon).", "single points in r²SCAN+rVV10, then rev-vdW-DF2, then r²SCAN, then PBE0-D3(BJ), in VASP, 19 runs (4 to 112 atoms): 165 to 2,213 s each on 16 vCPUs (AMD EPYC, Intel Xeon).", "r²SCAN+rVV10 vibrations of the reacting atoms, by finite differences, in VASP, 20 runs (108 to 112 atoms): 594 to 2,436 s each on 16 vCPUs (AMD EPYC, Intel Xeon).", "r²SCAN+rVV10 single points with no spin, opposed spins and as a triplet, in VASP, 10 runs (112 atoms): 524 to 2,093 s each on 16 vCPUs (AMD EPYC, Intel Xeon).", "r²SCAN+rVV10 relaxation of the intact molecule, in VASP, with the learned potential PET-MAD choosing the steps (112 atoms): 122 s on 16 vCPUs (AMD EPYC).", "r²SCAN+rVV10 relaxation and vibrations of the free gas, in VASP (4 atoms): 650 s on 16 vCPUs (Intel Xeon)."]}